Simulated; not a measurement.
{"formula": "Ba2MgReO6", "space_group": "Fm-3m", "property": "magnetic moments under pressure", "method": {"name": "r²SCAN, from cells of slightly less and more volume with the shape and atoms relaxed, at 0 K", "program": "dft", "known_error": "In our tests of r²SCAN on three strongly magnetic metals, the net moment's fall with pressure was within 12% of the measured one in two of them, but three times too small in YFe₂, and in 29 crystals whose d ln m/d ln V was 1 or more, another meta-GGA found no magnetic order in half, and typically differed by a factor of two in the rest."}, "notes": ["The values leave out spin–orbit coupling.", "The remaining notes are on the crystal's structure and ground state.", "Without a U, r²SCAN can turn an insulating oxide or halide with moments into a metal.", "The magnetic orders were compared without spin–orbit coupling, which is strong on Re, and can change which is lowest.", "r²SCAN can give a metal moments that are too large, or that the real one lacks, and can choose the wrong order."], "caution": "Some of these results are doubtful; see the notes after them.", "values": {"log_moment_slope_with_log_volume": 0.07, "hydrostatic_bulk_modulus_GPa": 136}, "structure": {"cell": {"a": 8.084}, "sites": [["Ba", "8c", 0.25, 0.25, 0.25], ["Mg", "4a", 0, 0, 0], ["Re", "4b", 0.5, 0.5, 0.5], ["O", "24e", 0.2616, 0, 0]], "relaxed_in": "r²SCAN", "starting_structure": "a measured one from the Crystallography Open Database"}, "ground_state": {"method": "r²SCAN", "program": "dft", "energy_above_hull_meV_per_atom": 0, "magnetic_order": "ferromagnetic"}, "notes_on_the_results": {"notes": ["With 2% less and more volume (steps of 0.02 in ln V), and the shape and atoms relaxed, in the same magnetic order, the pressure changes by +2.85 and −2.60 GPa, which is a bulk modulus of 136 GPa.", "The integral of the spin density's size, which is 0.11 μB per atom, changes by −0.13% when squeezed and by +0.13% when stretched, so d ln m/d ln V is 0.07. The net moment doesn't change.", "Its elastic constants didn't settle whether the structure is mechanically stable, and these results are for it with its symmetry kept.", "The remaining notes are on the crystal's structure and ground state.", "The Re ions lie on a symmetry axis and, by a rough count from the net moment, may have their d level partly filled. Uniform strains that split it led to no clearly lower state, but no run started from a Jahn–Teller distortion that alternates from ion to ion. So r²SCAN could have missed a gap that needs such a distortion, or an order of the orbitals or charges."]}, "run_times": {"this_property": ["r²SCAN relaxation in a fixed cell, 3 runs (10 atoms, 9×9×9 k-mesh, spin-polarised): from 9 s to 12 s (both of those: 3 steps) on 16 vCPUs, summing to 31 s."]}}